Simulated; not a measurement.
{"formula": "La5Si5I3", "space_group": "C2/m", "property": "plasma frequency and Fermi velocity", "method": {"name": "r²SCAN+rVV10", "program": "The DFT code and BoltzTraP2 26.3.1", "known_error": "In our tests on 28 metals, its plasma frequencies missed the measured ones by 13% in the median and were mostly too high, most of all in the magnets Fe and FeSn, at 1.7 and 2.6 times the measured."}, "notes": ["BoltzTraP2 interpolated the bands from 14671 irreducible k-points. The sums over the Fermi surface are at 300 K, without spin–orbit coupling. The plasma frequency is Drude's, unscreened. All electrons are taken to have one mean free path λ, which isn't calculated. Correlations that make electrons heavier are left out."], "structure": {"cell": {"a": 24.085, "b": 4.268, "c": 15.749, "beta": 110.39}, "sites": [["La", "4i", 0.0171, 0, 0.2904], ["La", "4i", 0.0859, 0, 0.5631], ["La", "4i", 0.1637, 0, 0.8344], ["La", "4i", 0.262, 0, 0.6705], ["La", "4i", 0.3386, 0, 0.9421], ["Si", "4i", 0.2407, 0, 0.1892], ["Si", "4i", 0.2502, 0, 0.039], ["Si", "4i", 0.3279, 0, 0.318], ["Si", "4i", 0.4244, 0, 0.2934], ["Si", "4i", 0.4915, 0, 0.5731], ["I", "4i", 0.0597, 0, 0.9338], ["I", "4i", 0.1728, 0, 0.437], ["I", "4i", 0.4093, 0, 0.7957]], "relaxed_in": "r²SCAN+rVV10", "starting_structure": "a calculated one from the Materials Project"}, "values": {"plasma_frequency_eV": 1.47, "rms_fermi_velocity_1e5_m_per_s": 2.58, "resistivity_times_mean_free_path_1e-16_ohm_m2": 68.7, "lowest_plasma_frequency_eV": 0.51, "highest_plasma_frequency_eV": 2.15, "resistivity_times_mean_free_path_along_best_axis_1e-16_ohm_m2": 34.9, "resistivity_times_mean_free_path_along_worst_axis_1e-16_ohm_m2": 353}, "ground_state": {"method": "r²SCAN+rVV10", "program": "dft", "energy_above_hull_meV_per_atom": 0, "magnetic_order": "none"}, "notes_on_the_results": {"notes": ["The plasma frequency is 2.15 eV along b, 1.26 at 19° from the normal to the ab plane and 0.51 at 19° from a, with a root mean square of 1.47. On their own k-mesh, these sums have 0.36 states per eV and atom at the Fermi level.", "The resistivity times λ is 34.9 × 10⁻¹⁶ Ω m² along b, 81.9 at 18° from the normal to the ab plane and 353 at 18° from a, with a harmonic mean of 68.7."]}, "run_times": {"this_property": ["r²SCAN+rVV10 single point with band energies, 31 runs (26 atoms, 60 k-points): from 44 s (bands at 40 k-points) to 5.5 min (bands at 1,048 k-points) on 16 vCPUs (AMD EPYC), summing to 2.0 h.", "BoltzTraP2, band interpolation and Boltzmann transport, 5 runs (26 atoms, 9 bands): from 2 s (40 irreducible k-points) to 11 s (1,678 irreducible k-points) on 4 vCPUs (Intel Xeon), summing to 20 s.", "BoltzTraP2, band interpolation and Boltzmann transport, 2 runs (26 atoms, 9 bands): 97 s (5,007 irreducible k-points) and 12 min (14,671 irreducible k-points) on 32 vCPUs (AMD EPYC).", "Together these used 39 vCPU-hours."]}}